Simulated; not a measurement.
{"formula": "Sc3Pd5", "space_group": "Cmmm", "property": "electric field gradients and quadrupole couplings", "method": {"name": "r²SCAN", "program": "our DFT code", "known_error": "In our tests on 74 crystals, 83 quadrupole couplings of various elements lay typically 10% from the measured ones, and within 25% four times in five, though small ones can be far off."}, "notes": ["The gradients are for atoms at rest. Vzz is the tensor's principal value of largest size. A coupling is the size of eQVzz/h, for the isotope's tabulated quadrupole moment Q (Stone, IAEA, INDC(NDS)-0833, 2021). A site's number counts its element's sites in the structure's order."], "caution": "Some of these results are doubtful; see the notes after them.", "structure": {"cell": {"a": 7.218, "b": 8.481, "c": 4.382}, "sites": [["Sc", "2a", 0, 0, 0], ["Sc", "4j", 0, 0.2922, 0.5], ["Pd", "2b", 0.5, 0, 0], ["Pd", "4e", 0.25, 0.25, 0], ["Pd", "4h", 0.2115, 0, 0.5]], "relaxed_in": "r²SCAN", "starting_structure": "a calculated one from the Open Quantum Materials Database"}, "values": {"sites": {"Sc1": {"Vzz_1e21_V_per_m2": 3.62, "asymmetry": 0.92, "Vzz_axis": "along b", "isotope": "45Sc", "quadrupole_coupling_size_MHz": 19.2, "highest_NQR_line_MHz": 3.75}, "Sc2": {"Vzz_1e21_V_per_m2": 0.46, "asymmetry": 0.96, "Vzz_axis": "along b", "isotope": "45Sc", "quadrupole_coupling_size_MHz": 2.44, "highest_NQR_line_MHz": 0.471}, "Pd1": {"Vzz_1e21_V_per_m2": 10.9, "asymmetry": 0.56, "isotope": "105Pd", "quadrupole_coupling_size_MHz": 174, "highest_NQR_line_MHz": 49.6}, "Pd2": {"Vzz_1e21_V_per_m2": -11.2, "asymmetry": 0.7, "isotope": "105Pd", "quadrupole_coupling_size_MHz": 178, "highest_NQR_line_MHz": 49.5}, "Pd3": {"Vzz_1e21_V_per_m2": 4.87, "asymmetry": 0.14, "isotope": "105Pd", "quadrupole_coupling_size_MHz": 77.7, "highest_NQR_line_MHz": 23.2}}}, "ground_state": {"method": "r²SCAN", "program": "our DFT code", "energy_above_hull_meV_per_atom": 22, "magnetic_order": "none"}, "notes_on_the_results": {"notes": ["The gradient at Pd1, Pd2 and Pd3 is what is left of large parts that cancel. In our repeats of gradients over 0.3 × 10²¹ V/m² that passed our other checks, our DFT code's and VASP's sizes differed by over a quarter at 3 of 36 sites of Pd and 12 of 55 of Pt.", "At Pd1, Pd2 and Pd3, a coarser mesh of k-points may change the gradient by up to a quarter, or by 0.04 × 10²¹ V/m² where it is small.", "Where the asymmetry is near 1, Vzz's sign and axis say little.", "The remaining notes are on the crystal's structure and ground state.", "The crystal lies 22 meV per atom above another structure of this formula, one from OQMD in space group Cmcm."]}, "run_times": {"this_property": ["Our DFT code, r²SCAN single point with electric field gradients, 2 runs (8 atoms): 14 s (1,458 k-points) and 18 s (3,072 k-points) on 16 vCPUs (AMD EPYC)."]}}